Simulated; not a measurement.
{"film": "amorphous In₂O₃", "defect": "an added O₂ molecule", "series": "O₂ molecules in amorphous In₂O₃, from site to site", "method": "Plane-wave PAW DFT in our DFT code, at the one k-point (¼, ¼, ¼) and at the film's own fixed lattice. r²SCAN found the structures, with the middle of a smooth cutoff at 330 eV in the searches and then at 540 eV. HSE06, DD-PBE0 and HISS are single points at those structures, at 510 eV. DD-PBE0 has 1/ε∞ = 0.243 of exact exchange, by the film's calculated ε∞, and HISS is a double range-separated hybrid. An even number of electrons was relaxed without spin, and then tested for a lower magnetic state in r²SCAN, but not in the hybrids. \"HSE06, relaxed\" is no single point, but has each structure converged again in HSE06. At each charge DFT relaxed starting structures about the site. Where a first round of those gave a form of the wanted sort, with an even number of electrons, a learned potential proposed more. The lowest form of that sort was taken, which needn't be the lowest in the cell. Where hops were searched, it then settled, step by step, into any lower minimum that it reaches with its charge kept, either over less than 0.2 eV or, if that minimum is no hop away, by a way no higher than its lowest hop. The film wasn't annealed about it. The two added O stay bonded: as a molecule at 0, a superoxide at −1 and a peroxide at −2. Unlike other even forms, the molecule was relaxed with spin, as a triplet, and has to keep at least 1.4 of its spin of 2 on its own atoms. Two separate added O may lie lower, and so may the charge −4, as two oxide ions. The first starts lay within about 3.5 Å of the chosen O, and were followed wherever they relaxed to. No dispersion correction was added, which would lower a molecule's energy in the film. Its turning and rattling are treated as harmonic vibrations, which is crude in a wide void. A formation energy has the Fermi level at the same method's conduction edge, counts O from ½O₂ at rest, and has Kumagai and Oba's correction for a charge's images. A level (q/q′) is the Fermi level at which those charges' lowest forms tie. Unless they say otherwise, levels are counted from the same method's conduction edge in the perfect cell, with its atoms at rest, so a positive one is in the band. The valence edge is that cell's highest filled level, and a level under it means that the holes would rather be in the band. Two charges' forms may lie at different places, and what is calculated from both then includes the energy of that move. The edges are from a 2×2×2 mesh through Γ. Electrons that spread over more than a quarter of the atoms are the band's, and give no value. Atoms' charges and spins, lengths and harmonic wavenumbers are r²SCAN's, the last with all but the defect's own atoms held. A free energy adds the ideal gases, those atoms' modes and an O₂'s spin states, less the chosen O's three modes for each O of the film that those atoms include or replace, and no other change in the film's vibrations or edges. To see whether the glass itself had relaxed, each of r²SCAN's forms was undone and relaxed, which can miss a gain. A form one hop away wasn't, and may include one. It's the end of a hop that was recorded, and others may end lower. In, Ga and Zn count as bonded to O, F or N within 2.65, 2.35 and 2.5 Å, and to Cl within 0.35 more. Two anions are bonded within 2.1 Å, or 2.3 with Cl. A metal's count of O leaves out an added O₂. Its bond to O is broken or made if it passes that length by 0.15 Å on both sides. Coordinates are in Å from the middle of the defect's anions, or from the O that has most of a lone hole, as are a form's distances to the chosen site and to other forms. The film's change leaves out any atom that is added or taken out, with its bonds.", "film's_making": "The film is modelled by 7 cubic, periodic and stoichiometric cells of 180 atoms, with no surface and no hydrogen of their own. A learned potential cooled each from a melt, at 30 K/ps from 1,900 to 700 K, at no pressure. Most compositions were cooled more slowly, but those like this one then tend to crystallise. 5 more of this film's cells were dropped for beginning to crystallise. r²SCAN relaxed the cells to zero pressure, though a cube keeps a shear stress of about 1 GPa, and aged them: it put a vacancy (neutral, and +2) or a proton at each O, or a hydride beside each metal atom, relaxed, undid that and relaxed again, and kept any form that was over 0.04 eV lower with no O–O or metal–metal bond. A wider search can still find lower ones. A sputtered or ALD film isn't made so, and its structure may differ.", "known_errors": "At 30 sites of ten such defects in three compositions, r²SCAN's search was repeated with up to twice the starts and other random shakes. Of their 55 forms, 51 kept their energy within 0.05 eV. The other four differed by 0.3 to 0.5 eV (20 to 35% of r²SCAN's mean gap), two each way, so a search can miss a lower form. In cells four times as large, relaxed again in r²SCAN at the lower cutoff and with no new search, 55 formation energies moved by 0.13 eV, and 39 levels by 0.12 (root mean squares; both about 9% of that gap). Those of charged added O, of two holes and of two trapped electrons moved by up to 0.5. At the same structures, 16 r²SCAN levels differed in VASP by 0.04 eV, and 47 formation energies by 0.08 (root mean squares; 3 and 6% of that gap). From each method's conduction edge, 27 two-electron levels of added O, and of N, F or Cl in an O's place, lay on average 0.60 eV higher in r²SCAN than in the RPA with G₀W₀'s edge, and 0.42 higher in HSE06 (20 and 14% of G₀W₀'s gap). DD-PBE0's and HISS's differed from the RPA's by 2 and 4% of it (root mean squares).", "lab_check": "No energy or level of this defect in an amorphous film was compared with a measurement, so those and their trends with composition are unchecked. We found no sound measured energy of a peroxide of In, Ga or Zn. In crystals, the enthalpies of making Li₂O₂, SrO₂ and BaO₂ from their metals' oxides and O₂ were compared with measured ones, at 298 K and with r²SCAN's harmonic modes. HSE06's were too high by 0.29 eV for each added O (a root mean square; 49% of their size), which misses our bar of 0.2 eV, DD-PBE0's by 49%, HISS's by 41% and r²SCAN's by 27%. HSE06's changes between metals were off by 17% of the measured changes, within our bar of 50%. HSE06's gap of amorphous InGaZnO₄ is 21% under measured ones, and DD-PBE0's and HISS's are 8 to 9% over.", "cell": {"atoms": "In72 O108", "side_Å": 13.46, "film's_density_g/cm³": 6.77}, "site": "cell 1, site 159, an O that was chosen beside its cell's widest void", "cell's_gap_eV": {"r²SCAN": 1.18, "HSE06": 2.13, "DD-PBE0": 2.75, "HISS": 3.08, "HSE06, relaxed": 2.22}, "calculated_static_permittivity_in_the_correction": 15.9, "charges": [{"charge": "0", "starting_structures": "28, of which 6 shared their charge with a band, or had another spin on the molecule", "it_is": "a triplet O₂ molecule", "bonds": ["O–O at 1.216 Å"], "its_anions": [{"atom": "O", "its_metals_(and_how_many_O_each_has)": "none", "Bader_charge_e": -0.03, "spin": 0.91}, {"atom": "O", "its_metals_(and_how_many_O_each_has)": "In at 2.54 Å (5 O)", "Bader_charge_e": -0.15, "spin": 0.83}], "from_the_chosen_site_Å": 2.33, "film's_change": {"furthest_move": "In by 0.62 Å", "move_over_0.5_Å": "1 In", "bonds_broken": "1 In–O"}, "its_own_atoms'_wavenumbers_cm⁻¹": [1484, 229, 214, 185, 154, 117], "formation_energy_eV": {"r²SCAN": 0.74, "HSE06": 1.16, "DD-PBE0": 1.15, "HISS": 1.02, "HSE06, relaxed": 1.15}, "to_add_for_a_free_energy_eV": {"against": "0.2 bar of O₂", "100 °C": 0.65, "250 °C": 0.89}}, {"charge": "−1", "starting_structures": "14", "it_is": "a superoxide ion", "bonds": ["O–O at 1.314 Å"], "its_anions": [{"atom": "O", "its_metals_(and_how_many_O_each_has)": "In at 2.26 Å (5 O), In at 2.40 Å (6 O)", "Bader_charge_e": -0.41, "spin": 0.45}, {"atom": "O", "its_metals_(and_how_many_O_each_has)": "In at 2.34 Å (5 O), In at 2.48 Å (6 O)", "Bader_charge_e": -0.41, "spin": 0.43}], "from_the_chosen_site_Å": 2.71, "film's_change": {"furthest_move": "O by 0.88 Å", "move_over_0.5_Å": "1 O", "bonds_made": "1 In–O"}, "atoms_within_3.5_Å_xyz": "O -0.32 0.53 -0.22; O 0.32 -0.53 0.22; O -2.23 -1.28 -0.46; O 0.94 1.44 2.07; In -0.18 2.61 0.66; In 2.06 -0.33 1.76; In -1.15 -2.03 1.54; In -2.42 0.72 -1.36; O 2.18 -1.06 -1.61; O -1.03 -0.03 -2.90; O 1.30 2.75 -0.76; O 0.35 -1.24 2.86; O -2.12 2.48 -0.26; In 1.40 -2.86 -0.77; In 0.98 -0.57 -3.15; O 2.41 -2.25 0.96", "its_own_atoms'_wavenumbers_cm⁻¹": [1196, 467, 313, 253, 205, 187], "highest_filled_Kohn–Sham_level,_where_it's_over_the_valence_edge_and_lies_at_the_defect,_from_the_conduction_edge_eV": {"r²SCAN": -0.47, "HSE06": -1.58, "DD-PBE0": -2.21, "HISS": -2.64, "HSE06, relaxed": -1.46}, "formation_energy_eV": {"r²SCAN": 0.52, "HSE06": 0.78, "DD-PBE0": 0.49, "HISS": 0.08, "HSE06, relaxed": 0.74}, "of_which_the_images'_correction_in_r²SCAN_eV": 0.06, "to_add_for_a_free_energy_eV": {"against": "0.2 bar of O₂", "100 °C": 0.72}}, {"charge": "−2", "starting_structures": "40", "it_is": "a peroxide ion", "bonds": ["O–O at 1.465 Å"], "its_anions": [{"atom": "O", "its_metals_(and_how_many_O_each_has)": "In at 2.19 Å (4 O), In at 2.36 Å (6 O)", "Bader_charge_e": -0.7}, {"atom": "O", "its_metals_(and_how_many_O_each_has)": "In at 2.19 Å (5 O), In at 2.26 Å (5 O), In at 2.55 Å (5 O)", "Bader_charge_e": -0.72}], "from_the_chosen_site_Å": 2.55, "film's_change": {"furthest_move": "O by 0.91 Å", "move_over_0.5_Å": "1 O", "bonds_broken": "1 In–O", "bonds_made": "1 In–O"}, "atoms_within_3.5_Å_xyz": "O -0.24 0.59 -0.36; O 0.24 -0.59 0.36; In -0.28 2.48 0.74; In -1.17 -1.78 1.55; O -2.34 -1.17 -0.38; In 1.94 -0.28 1.82; O 0.85 1.48 2.22; In -2.42 0.83 -1.22; O 2.19 -1.00 -1.61; In 1.29 -2.68 -0.66; In 0.83 -0.34 -2.92; O -1.21 0.09 -2.91; O 0.29 -1.19 3.04; O 1.23 3.01 -0.57; O 2.39 -2.18 1.06; O -0.12 -2.55 -2.30; O -2.20 2.63 -0.19", "its_own_atoms'_wavenumbers_cm⁻¹": [904, 460, 398, 328, 286, 218], "highest_filled_Kohn–Sham_level,_where_it's_over_the_valence_edge_and_lies_at_the_defect,_from_the_conduction_edge_eV": {"r²SCAN": -0.1, "HSE06": -1.09, "DD-PBE0": -1.72, "HISS": -2.07, "HSE06, relaxed": -0.98}, "formation_energy_eV": {"r²SCAN": 0.77, "HSE06": 0.9, "DD-PBE0": 0.34, "HISS": -0.25, "HSE06, relaxed": 0.83}, "of_which_the_images'_correction_in_r²SCAN_eV": 0.3, "to_add_for_a_free_energy_eV": {"against": "0.2 bar of O₂", "100 °C": 0.76}}], "between_the_charges'_forms_in_r²SCAN_Å": {"0 and −1": 0.4, "0 and −2": 0.4, "−1 and −2": 0.2}, "levels_from_the_conduction_edge_eV": {"(0/−2)": {"r²SCAN": 0.02, "HSE06": -0.13, "DD-PBE0": -0.41, "HISS": -0.64, "HSE06, relaxed": -0.16}, "(0/−1)": {"r²SCAN": -0.22, "HSE06": -0.38, "DD-PBE0": -0.66, "HISS": -0.94, "HSE06, relaxed": -0.4}, "(−1/−2)": {"r²SCAN": 0.25, "HSE06": 0.12, "DD-PBE0": -0.15, "HISS": -0.33, "HSE06, relaxed": 0.09}}, "correlation_energy_U,_the_second_electron's_level_less_the_first's_eV": {"r²SCAN": 0.47, "HSE06": 0.51, "DD-PBE0": 0.51, "HISS": 0.61, "HSE06, relaxed": 0.49}, "stablest_of_these_charges_at_the_conduction_edge,_before_any_hop": {"r²SCAN": "−1", "HSE06": "−1", "DD-PBE0": "−2", "HISS": "−2", "HSE06, relaxed": "−1"}, "those_methods_agree_on_it": false, "notes": ["At charge −2, in r²SCAN, the highest filled level lies over the conduction edge or within 0.3 eV of it, so in a larger cell the band may take its electrons."], "note_on_the_runs": "A run of rough relaxations has up to four, with the time of all and the steps of the longest.", "run_times": ["rough r²SCAN relaxations of a search, in our DFT code, 7 runs (182 atoms): 1,109 to 5,189 s each on 8 vCPUs (Intel Xeon).", "rough r²SCAN relaxations of a search, in our DFT code, 27 runs (180 to 182 atoms): 65 to 1,444 s each on 4 vCPUs (AMD EPYC, Intel Xeon).", "relaxations with a learned potential, and not DFT, 2 runs (182 atoms): 8 to 10 s each on one shared H100.", "r²SCAN relaxation and single point, in our DFT code (182 atoms): 1,519 s on 16 vCPUs (Intel Xeon).", "single points in HSE06, DD-PBE0, HISS, with the search for lower states, in our DFT code, 3 runs (182 atoms): 49 to 212 s each on one H100.", "HSE06 relaxation and single point, in our DFT code, 3 runs (182 atoms): 28 to 74 s each on one H100.", "r²SCAN force constants by finite differences, in our DFT code, 3 runs (182 atoms): 421 to 3,028 s each on 8 vCPUs (AMD EPYC, Intel Xeon).", "r²SCAN relaxation and single point, in our DFT code, 4 runs (180 to 182 atoms): 261 to 445 s each on 8 vCPUs (AMD EPYC, Intel Xeon).", "the molecule O₂ in each method, in our DFT code (2 atoms): 53 s on one H200.", "r²SCAN force constants by finite differences, in our DFT code (180 atoms): 11 s on one H200.", "rough r²SCAN relaxations of a search, in our DFT code (180 atoms): 10 s on one H200.", "r²SCAN relaxation and single point, in our DFT code (180 atoms): 13 s on one H200.", "single points in HSE06, DD-PBE0, HISS, with the search for lower states, in our DFT code (180 atoms): 41 s on one H200.", "HSE06 relaxation and single point, in our DFT code (180 atoms): 22 s on one H200.", "single points in r²SCAN, HSE06, DD-PBE0, HISS, with the search for lower states, in our DFT code (180 atoms): 135 s on one H200.", "single points in HSE06, with the search for lower states, in our DFT code (180 atoms): 39 s on one H200."]}